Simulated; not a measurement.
{"formula": "Ti5Co4Ni", "space_group": "P4/mmm", "property": "relaxed structure and formation energy", "method": {"name": "r²SCAN", "program": "dft", "known_error": "On magnetic metals in our tests, it missed measured formation enthalpies by 0.08 eV per atom and volumes by 2% on average. Its competing phases and elements may have used any of our builds. Put on one zero, their energies agreed within 0.13 meV per atom in nine of ten, but about one magnetic run in fifty ended in another state."}, "notes": ["A learned potential took the relaxation's first steps, and DFT finished it. No distortion of lower symmetry was looked for, except any that an order of spins or orbitals brings, so the crystal may be unstable against one.", "The hull is built from a list of measured and predicted phases of these elements, in the same method. Most of those were relaxed by a learned potential and then loosely by DFT, which in a few left the potential's cell as it was.", "In our tests the cohesive energies of 22 transition metals missed by 0.4 eV per atom on average, and a compound carries its elements' errors in proportion.", "The states at the Fermi level are averaged over about 0.1 eV.", "A label such as Ti1 counts that element's sites, in the structure's order.", "The formation energy is relative to ω-Ti (lower in r²SCAN than its usual form), ferromagnetic fcc Co (lower in r²SCAN than its usual form) and ferromagnetic fcc Ni.", "Our list of phases has no other structure of this formula, so none was compared.", "r²SCAN puts the magnetic metals Cr, Fe and Co too low in energy beside many of their compounds, so one that has been made can seem unstable, most of all where that element is among its competing phases. In our tests, the formation energies of CoSb, Co₂P, Zr₂Co, HfCo₂, FeGe, FeSi and Cr₃Si lay about 0.1 to 0.2 eV per atom above measured ones, but those of Pt's alloys with Cr or Fe (CrPt₃, FePt, FePt₃ and Fe₃Pt) lay about as far below.", "r²SCAN can give a metal moments that are too large, or that the real one lacks, and can choose the wrong order."], "structure": {"cell": {"a": 2.987, "c": 14.971}, "sites": [["Ti", "1a", 0, 0, 0], ["Ti", "2g", 0, 0, 0.1995], ["Ti", "2g", 0, 0, 0.399], ["Co", "2h", 0.5, 0.5, 0.0992], ["Co", "2h", 0.5, 0.5, 0.3], ["Ni", "1d", 0.5, 0.5, 0.5]], "relaxed_in": "r²SCAN", "before_relaxation": {"source": "a calculated one from the Alexandria database", "space_group": "P4/mmm", "cell": {"a": 2.968, "c": 15.004}, "sites": [["Ti", "1a", 0, 0, 0], ["Ti", "2g", 0, 0, 0.1977], ["Ti", "2g", 0, 0, 0.3963], ["Co", "2h", 0.5, 0.5, 0.098], ["Co", "2h", 0.5, 0.5, 0.2952], ["Ni", "1d", 0.5, 0.5, 0.5]]}}, "values": {"formation_energy_eV_per_atom": -0.389, "energy_above_hull_meV_per_atom": 18, "cohesive_energy_eV_per_atom": 5.09, "band_gap_eV": 0.0, "states_at_fermi_level_per_eV_per_atom": 0.71, "unenhanced_sommerfeld_coefficient_mJ_per_K2_per_mol_of_atoms": 1.67, "density_g_per_cm3": 6.64, "volume_Å3_per_atom": 13.36, "magnetic_order": "antiferromagnetic", "kind_of_order_is_decided_in_this_method": true, "net_moment_μB_per_formula_unit": 0.0, "dimensions_of_bonding": 3, "is_polar": false, "nearest_neighbours_Å": {"Ti–Co": 2.58, "Ti–Ni": 2.6}, "neighbours": {"Ti1": "8 Co at 2.58 Å and 6 Ti at 2.99 Å", "Ti2": "8 Co at 2.59 Å and 6 Ti at 2.99 Å", "Ti3": "4 Co at 2.58 Å, 4 Ni at 2.60 Å and 6 Ti (5 at 2.99 and 1 at 3.02 Å)", "Co1": "8 Ti (4 at 2.58 and 4 at 2.59 Å) and 6 Co (1 at 2.97, 4 at 2.99 and 1 at 3.01 Å)", "Co2": "8 Ti (4 at 2.58 and 4 at 2.59 Å), 5 Co (4 at 2.99 and 1 at 3.01 Å) and 1 Ni at 2.99 Å", "Ni": "8 Ti at 2.60 Å, 4 Ni at 2.99 Å and 2 Co at 2.99 Å"}, "lowest_mixture_of_other_formulas": [{"formula": "TiCo", "space_group": "Pm-3m", "share_of_atoms": 0.8, "formation_energy_eV_per_atom": -0.408, "structure_is_from": "the Materials Project"}, {"formula": "TiNi", "space_group": "Cmcm", "share_of_atoms": 0.2, "formation_energy_eV_per_atom": -0.4, "structure_is_from": "the Materials Project"}], "energy_above_that_mixture_meV_per_atom": 18}, "notes_on_the_results": {"notes": ["The relaxed crystal is itself among the listed phases, one from Alexandria."]}, "run_times": {"relaxation_and_ground_state": ["The learned potential PET-OMat, first guess at the structure, which DFT may not use (10 atoms): 10 s on 4 vCPUs (AMD EPYC).", "r²SCAN single point, 10 runs (10 atoms): from 11 s (288 k-points, light settings) to 38 s (676 k-points, spin-polarised) on 4 vCPUs (AMD EPYC), summing to 3.9 min.", "r²SCAN single point, 22 runs (spin-polarised): from 10 s (20 atoms, 144 k-points, light settings) to 53 s (40 atoms, 108 k-points, light settings) on 16 vCPUs, summing to 7.8 min.", "r²SCAN relaxation, 4 runs (spin-polarised): from 20 s (10 atoms, 324 k-points, 7 steps) to 37 s (20 atoms, 144 k-points, 5 steps) on 16 vCPUs (AMD EPYC), summing to 1.9 min.", "r²SCAN single point with band energies (20 atoms, 338 k-points, bands at 126 k-points, spin-polarised): 58 s on 16 vCPUs (AMD EPYC).", "Together these used 3.1 vCPU-hours."]}}